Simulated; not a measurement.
{"formula": "K2SO4", "space_group": "Pnma", "property": "the optical frequencies, with the atoms that move in each", "method": {"name": "lattice dynamics at Γ, starting from the crystal as relaxed in optB86b-vdW", "program": "VASP 6.6.1", "run_in": "optB86b-vdW", "as_run": ["VASP calculated the vibrations at Γ from displacements in optB86b-vdW, for the relaxed crystal."], "in_general": "The harmonic frequencies at the zone centre of the primitive cell are calculated in the ground state's own method and magnetic order, for a metal or an insulator. They leave out the longitudinal shift, anharmonicity and the rest of the zone, so they can't show that a crystal is stable. Against 15 or more crystals' measurements, r²SCAN's and HSE06's highest frequency was typically 2 or 3% off, more if soft. Our DFT code gives the force constants, or VASP the forces on displaced atoms, from which our own scripts take them. The scripts impose the crystal's symmetry and the acoustic sum rule, and find the modes."}, "notes": ["VASP calculated the vibrations at Γ from displacements in optB86b-vdW, for the relaxed crystal."], "structure": {"cell": {"a": 7.451, "b": 5.727, "c": 10.025}, "sites": [["K", "4c", 0.0127, 0.25, 0.2003], ["K", "4c", 0.3306, 0.25, 0.9098], ["S", "4c", 0.2666, 0.25, 0.5797], ["O", "4c", 0.201, 0.25, 0.4381], ["O", "4c", 0.4666, 0.25, 0.5842], ["O", "8d", 0.1957, 0.0365, 0.6483]], "relaxed_in": "optB86b-vdW", "starting_structure": "a measured one from the Crystallography Open Database"}, "values": {"lowest_optical_vibration_at_Γ_in_cm⁻¹": 50, "highest_vibration_at_Γ_without_the_longitudinal_shift_in_cm⁻¹": 1117}, "notes_on_the_results": {"notes": ["Optical vibrations at Γ in cm⁻¹, each with the element that has the largest share of its kinetic energy: 50 (56% O), 50 (65% O), 70 (41% K), 73 (51% O), 76 (50% O), 85 (87% O), 87 (50% O), 89 (84% O), 91 (49% O), 95 (41% O), 104 (85% O), 104 (51% O), 104 (81% K), 105 (76% K), 108 (88% O), 110 (52% K), 111 (68% K), 114 (98% K), 115 (53% K), 116 (54% K), 117 (66% O), 125 (53% K), 125 (58% O), 127 (47% K), 128 (59% K), 129 (48% K), 134 (50% O), 136 (77% K), 137 (85% K), 141 (87% O), 144 (60% K), 146 (59% K), 148 (53% O), 150 (48% O), 150 (43% K), 152 (47% K), 157 (44% K), 163 (64% K), 164 (74% K), 164 (67% K), 171 (62% K), 172 (78% K), 180 (57% K), 188 (86% K), 189 (78% K), 421 (100% O), 423 (100% O), 424 (100% O), 425 (100% O), 427 (100% O), 430 (100% O), 430 (100% O), 431 (100% O), 575 (77% O), 577 (78% O), 579 (77% O), 580 (76% O), 580 (79% O), 581 (77% O), 582 (77% O), 583 (78% O), 586 (80% O), 587 (78% O), 591 (79% O), 597 (81% O), 930 (100% O), 932 (100% O), 932 (100% O), 932 (100% O), 1042 (55% O), 1055 (55% O), 1055 (55% O), 1056 (55% O), 1057 (55% O), 1060 (55% O), 1061 (55% O), 1073 (56% O), 1095 (55% O), 1096 (54% O), 1116 (54% O), 1117 (55% O). In a polar crystal these are the transverse frequencies.", "Each element's frequency in cm⁻¹, if one of its atoms moved in every primitive cell, all in step, with the other atoms held, as a root mean square over sites and directions: K 134, S 774 and O 577. The root mean square of all the frequencies at Γ, with the three acoustic ones as zero, is 530 cm⁻¹."]}, "run_times": {"this_calculation": ["VASP, optB86b-vdW forces in one displaced cell for Γ phonons, 26 runs (28 atoms, 24 k-points): 2.0 to 6.3 min each on 16 vCPUs, summing to 1.8 h."]}}